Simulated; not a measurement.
{"formula": "CoAs2", "space_group": "Pnnm", "property": "Seebeck coefficient against doping and temperature", "of": {"carriers": "electrons"}, "method": {"name": "Boltzmann equation at a constant relaxation time, on r²SCAN's bands with spin–orbit coupling", "program": "The DFT code and BoltzTraP2 26.3.1", "known_error": "In our tests on six undoped semimetals at 300 K, it had the wrong sign in four, and missed the measured coefficients by 9 to 177 μV/K. In later tests with the DFT code on ScAs and WSi₂, whose bands overlap by over 1 eV, it had the right signs, and missed their small coefficients by up to 7 μV/K. Our only test on a doped crystal whose bands overlap by over 0.1 eV in r²SCAN was Cu₃SbSe₄, which is really a semiconductor, and there it missed measured coefficients by up to 340 μV/K."}, "notes": ["Each mass is that of one parabolic band with as many electrons and the same conductivity or Seebeck coefficient. Those are of the electrons alone, and count the undoped crystal's own among them.", "The values without an axis are for grains of all orientations side by side.", "While one sign of carrier conducts, the coefficient depends on how the relaxation time changes with energy, and not on its length. The second set of values has scattering in proportion to the density of states, which in doped crystals missed measurements by more, nearly always falling short, and sometimes had the wrong sign. Among undoped semimetals it had the measured sign in CoSi, NbP, NbAs, TaAs and ScAs, but on r²SCAN's bands not in Fe₂VAl.", "Doping only moves the Fermi level in the static crystal's bands, which is crude at 10²¹ per cm³. Phonon drag and polarons are left out, and whether the crystal can be so doped or so heated isn't calculated.", "The remaining notes are on the crystal's structure and ground state.", "A measured crystal that otherwise matches it is reported with a distortion to a lower symmetry, which the calculated one lacks.", "A real form can lie above another if it is made at high pressure or temperature. DFT can also misrank two forms, as r²SCAN puts rutile above anatase, and hcp Co above bcc.", "r²SCAN puts the magnetic metals Cr, Fe and Co too low in energy beside many of their compounds, so one that has been made can seem unstable, most of all where that element is among its competing phases."], "caution": "Some of these results are doubtful; see the notes after them.", "values": {"net_doping_per_cm3": [1e+18, 1e+19, 1e+20, 1e+21], "seebeck_coefficient_microvolt_per_K": {"300 K": [-8, -8, -8, -7], "600 K": [-15, -15, -15, -14], "900 K": [-23, -23, -22, -21]}, "seebeck_coefficient_with_scattering_by_density_of_states_microvolt_per_K": {"300 K": [-18, -18, -17, -16], "600 K": [-34, -34, -34, -31], "900 K": [-49, -49, -48, -45]}, "seebeck_coefficient_by_axis_microvolt_per_K": {"a": {"300 K": [-6, -6, -6, -5], "600 K": [-11, -11, -11, -11], "900 K": [-18, -18, -17, -17]}, "b": {"300 K": [-3, -3, -3, -3], "600 K": [-6, -6, -6, -6], "900 K": [-10, -10, -10, -10]}, "c": {"300 K": [-9, -9, -9, -8], "600 K": [-18, -18, -18, -16], "900 K": [-27, -27, -26, -24]}}, "conductivity_over_relaxation_time_1e18_per_ohm_m_s": {"300 K": [200, 200, 200, 210], "600 K": [200, 200, 200, 210], "900 K": [200, 200, 200, 210]}, "conductivity_over_relaxation_time_by_axis_1e18_per_ohm_m_s": {"a": {"300 K": [100, 100, 100, 110], "600 K": [100, 100, 100, 110], "900 K": [100, 100, 100, 110]}, "b": {"300 K": [96, 96, 96, 98], "600 K": [96, 96, 97, 99], "900 K": [97, 97, 97, 99]}, "c": {"300 K": [400, 400, 410, 430], "600 K": [400, 400, 410, 430], "900 K": [410, 410, 410, 430]}}, "undoped_seebeck_coefficient_microvolt_per_K": {"300 K": -8, "600 K": -15, "900 K": -23}, "undoped_seebeck_coefficient_with_scattering_by_density_of_states_microvolt_per_K": {"300 K": -18, "600 K": -34, "900 K": -49}, "undoped_seebeck_coefficient_by_axis_microvolt_per_K": {"a": {"300 K": -6, "600 K": -11, "900 K": -18}, "b": {"300 K": -3, "600 K": -6, "900 K": -10}, "c": {"300 K": -9, "600 K": -18, "900 K": -27}}, "undoped_conductivity_over_relaxation_time_1e18_per_ohm_m_s": {"300 K": 200, "600 K": 200, "900 K": 200}, "undoped_conductivity_over_relaxation_time_by_axis_1e18_per_ohm_m_s": {"a": {"300 K": 100, "600 K": 100, "900 K": 100}, "b": {"300 K": 96, "600 K": 96, "900 K": 97}, "c": {"300 K": 400, "600 K": 400, "900 K": 410}}, "undoped_carriers_of_each_sign_per_cm3": {"300 K": 8.5e+21, "600 K": 8.5e+21, "900 K": 8.5e+21}, "fermi_level_above_the_conduction_band_bottom_eV": {"300 K": [0.56, 0.56, 0.56, 0.61], "600 K": [0.56, 0.56, 0.57, 0.62], "900 K": [0.57, 0.57, 0.58, 0.63]}, "conductivity_mass_in_electron_masses": {"300 K": [2.9, 2.9, 2.9, 2.8], "600 K": [2.8, 2.8, 2.8, 2.8], "900 K": [2.8, 2.8, 2.8, 2.8]}, "seebeck_mass_in_electron_masses": {"300 K": [1.3, 1.3, 1.3, 1.3], "600 K": [1.3, 1.3, 1.3, 1.2], "900 K": [1.3, 1.3, 1.3, 1.2]}, "highest_power_factor_over_relaxation_time_1e10_W_per_m_K2_s": {"300 K": 1.2, "600 K": 4.6, "900 K": 10}, "doping_at_that_power_factor_per_cm3": {"300 K": 1e+17, "600 K": 1e+17, "900 K": 1e+17}, "seebeck_coefficient_at_that_power_factor_microvolt_per_K": {"300 K": -8, "600 K": -15, "900 K": -23}, "overlap_of_these_bands_eV": 3.06}, "structure": {"cell": {"a": 5.068, "b": 5.857, "c": 3.103}, "sites": [["Co", "2a", 0, 0, 0], ["As", "4g", 0.1874, 0.3655, 0]], "relaxed_in": "r²SCAN", "starting_structure": "a calculated one from the Materials Project"}, "ground_state": {"method": "r²SCAN", "program": "dft", "energy_above_hull_meV_per_atom": 20, "magnetic_order": "none"}, "notes_on_the_results": {"notes": ["The undoped crystal's own electrons and holes change the coefficient by 10 μV/K or more up to 10²¹ per cm³ at 300 K, up to 10²¹ at 600 K and up to 10²¹ at 900 K, and the second set's often at heavier doping and lower temperature too. Those values hang on the overlap, and on giving electrons and holes the same relaxation time. r²SCAN can close a real gap. HSE06 gives these bands no gap.", "The bands have an overlap of 3.06 eV, against an overlap of 3.08 eV without spin–orbit coupling. A narrow gap or an overlap can change much with the method, and these results with it.", "Within 0.3 eV of their bottom, the conduction bands have minima at the zone-boundary point k = (0, 0.5, 0.5) (one valley), at a point near k = (0, 0.25, 0.5) (2 valleys, 0.01 eV higher) and at the zone-boundary point k = (0.5, 0, 0.5) (one valley, 0.03 eV higher). Here k is in the reciprocal axes of the conventional cell. Valleys with a barrier of under 15 meV between them count as one.", "BoltzTraP2 interpolated the bands from 744 k-points that symmetry leaves distinct, and misses further points in and around the overlap by about 8 meV.", "If the real crystal has a gap, even HSE06 may leave it too narrow or closed, since the structure was relaxed without one, which can move the bonds that set it.", "The undoped values hang on the overlap, and the coefficient above all on the assumption that electrons and holes have the same relaxation time.", "The highest power factor is sought among the dopings of 10¹⁷ to 10²¹ per cm³ that give the coefficient the carriers' own sign, and leave the Fermi level within 0.5 eV of the overlap. At 300, 600 and 900 K it is still rising at one of those limits. At 300, 600 and 900 K its coefficient is under 100 μV/K in size, so the carriers' own conduction of heat would leave a poor thermoelectric.", "The remaining notes are on the crystal's structure and ground state.", "The crystal lies 20 meV per atom above another structure of this formula, a measured one (COD 9009908) in space group P2_1/c."]}, "run_times": {"this_property": ["r²SCAN+SOC single point with band energies, 4 runs (6 atoms, 540 k-points): from 15 s (bands at 84 k-points) to 24 s (bands at 274 k-points) on 16 vCPUs (AMD EPYC), summing to 84 s.", "BoltzTraP2, band interpolation and Boltzmann transport (6 atoms, 14 bands, 744 irreducible k-points): 49 s on 4 vCPUs (AMD EPYC).", "BoltzTraP2, band interpolation and search for valleys (6 atoms, 14 bands, 744 irreducible k-points): 33 s on 4 vCPUs (AMD EPYC).", "Together these used 28 vCPU-minutes."]}}